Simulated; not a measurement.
{"formula": "Mg2AuGa3", "space_group": "Pmm2", "property": "electric field gradients and quadrupole couplings", "method": {"name": "r²SCAN", "program": "dft", "known_error": "These runs use's own PAW data, which differ from the ground state's."}, "notes": ["The gradients are for atoms at rest. Vzz is the tensor's principal value of largest size. A coupling is the size of eQVzz/h, for the isotope's tabulated quadrupole moment Q (Stone, IAEA, INDC(NDS)-0833, 2021). A site's number counts its element's sites in the structure's order.", "Spin–orbit coupling is left out, which can move the gradients at and beside Au. In our tests it moved some heavy elements' by next to nothing, and Bi's in Bi₂Se₃ by over half."], "values": {"sites": {"Mg1": {"Vzz_1e21_V_per_m2": -0.47, "asymmetry": 0.68, "isotope": "25Mg", "quadrupole_coupling_size_MHz": 2.25, "highest_NQR_line_MHz": 0.626}, "Mg2": {"Vzz_1e21_V_per_m2": -0.34, "asymmetry": 0.11, "isotope": "25Mg", "quadrupole_coupling_size_MHz": 1.62, "highest_NQR_line_MHz": 0.486}, "Au": {"Vzz_1e21_V_per_m2": 27.6, "asymmetry": 0.16, "Vzz_axis": "along a", "isotope": "197Au", "quadrupole_coupling_size_MHz": 364, "highest_NQR_line_MHz": 183}, "Ga1": {"Vzz_1e21_V_per_m2": 10.2, "asymmetry": 0.44, "isotope": "69Ga", "quadrupole_coupling_size_MHz": 42.3, "highest_NQR_line_MHz": 21.8}, "Ga2": {"Vzz_1e21_V_per_m2": 9.91, "asymmetry": 0.09, "isotope": "69Ga", "quadrupole_coupling_size_MHz": 41.0, "highest_NQR_line_MHz": 20.5}, "Ga3": {"Vzz_1e21_V_per_m2": 9.24, "asymmetry": 0.25, "isotope": "69Ga", "quadrupole_coupling_size_MHz": 38.2, "highest_NQR_line_MHz": 19.3}}}, "structure": {"cell": {"a": 3.31, "b": 4.424, "c": 7.48}, "sites": [["Mg", "1a", 0, 0, 0], ["Mg", "1b", 0, 0.5, 0.4667], ["Au", "1c", 0.5, 0, 0.3172], ["Ga", "1c", 0.5, 0, 0.6567], ["Ga", "1d", 0.5, 0.5, 0.1438], ["Ga", "1d", 0.5, 0.5, 0.8123]], "relaxed_in": "r²SCAN", "starting_structure": "a calculated one from the Alexandria database"}, "ground_state": {"method": "r²SCAN", "program": "dft", "energy_above_hull_meV_per_atom": 46, "magnetic_order": "none"}, "notes_on_the_results": {"notes": ["By Löwdin's projections in the DFT code, Au's d orbitals hold 9.68 electrons, and dxy + dx²−y² − (dxz + dyz)/2 − dz² is −0.10, with z along the axis of Vzz. These counts move charge from anions to cations, so they compare only between sites with like neighbours, and to about 0.03 electron. A positive imbalance makes Vzz more positive, but uneven p orbitals, which aren't counted, often outweigh it.", "The gradient at Au is less sure than the known error says. Those of linear gold(I) were 11 to 38% too small, and those of square-planar gold(III) up to 1.9 mm/s off, most of all where the measured one is near zero.", "At Mg1, Mg2, Ga1, Ga2 and Ga3, a coarser mesh of k-points may change the gradient by up to a quarter, or by 0.04 × 10²¹ V/m² where it is small."]}, "run_times": {"this_property": ["r²SCAN single point with electric field gradients (6 atoms, 3,536 k-points): 2.0 min on 4 vCPUs (Intel Xeon).", "r²SCAN single point with electric field gradients on a coarser k-mesh as a check (6 atoms, 1,716 k-points): 49 s on 4 vCPUs (Intel Xeon).", "r²SCAN single point (6 atoms, 800 k-points): 44 s on 4 vCPUs (AMD EPYC).", "Together these used 14 vCPU-minutes."]}}